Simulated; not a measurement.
{"material": "Zr(0001) on LaOBr(001) (matlockite structure)", "family": "metal films on oxides and halides", "design": {"metal": "Zr(0001)", "substrate": "LaOBr(001)"}, "interface": "Zr(0001) on LaOBr(001) (matlockite structure)", "metal_structure": "hcp", "model": "A clean film on a clean face, at 0 K. It is strained to a common cell with at least six of its atoms to a layer, and never to a smaller one or a multiple of that, even where the two lattices match, so it usually meets the face at many different sites. The work of adhesion is the work to part them, or twice the metal's surface energy if that is less. The contact angle follows from it by the Young–Dupré equation.", "method": "r²SCAN+rVV10 with PAW at 450 eV, in the DFT code. The learned potential PET-MAD searched for the face's reconstruction and the film's placing, and DFT relaxed the lowest that it found, with the ceramic's lower half held and the film's outer layers rigid. There is no dipole correction. Each material's crystal and surface energy, and an insulator's band edges, were calculated once beforehand, and aren't among this design's timed runs.", "check_against_measurements": {"summary": "The work of adhesion was compared with published wetting, mostly read at second hand (Harding 1970, Ogino 1973, Li 1992, Gladkikh 2015, and others). Nearly all is of liquid drops, whose works were divided by 0.78, the median ratio of the liquids' measured tensions to the calculated surface energies. On 46 pairs, changes were 0.73 J/m² off, against 0.84 for predicting none, but changes of substrate alone were no better than predicting none, and Fe, Co and Ni on silica came out about 1 J/m² too low. So the least change is supported only for a change of metal. A single contact angle, fitted to all pairs, does better, at 0.60. Pairs that reacted in the laboratory were left out, though some are allowed here, such as Ti on MgO. The angle was not scored, and the height and the barrier are unchecked. Three pairs that were found later, on Y₂O₃ and BaTiO₃, were missed by 0.4 to 0.6 J/m², and leave those figures nearly as they are. Only 16 of the listed crystals were compared, so the rest are unchecked, as are films of Sb, Bi and compounds.", "properties": {"work of adhesion": {"bar": "missed, with an error in a change of 0.73 J/m² where at most 0.45 was allowed, and 73% of signs right where 80% were needed", "least_change_taken_as_resolved": "0.8 J/m²"}}, "failed": {"a work of adhesion's change between two substrates": "an error in a change of 0.68 J/m², against a bar of 0.45 and 0.60 for predicting no change"}}, "known_limit": "The work to part is the strained film's, while the metal's surface energy is the unstrained one. The contact angle, the cap on the work of adhesion and any interface energy therefore mix the two, and may be biased where the strain changes the film's area by over 5%, as it does in this cell. The size of that bias wasn't calculated.", "warnings": ["A barrier below about 1 eV may be no barrier at all, since r²SCAN's Fermi level stops near its own conduction edge, which lies up to 0.8 eV below HSE06's."], "work_of_adhesion_J_per_m2": 0.77, "work_to_part_J_per_m2": 0.77, "work_to_part_before_sides_relax_J_per_m2": 0.84, "work_to_part_by_PET_MAD_J_per_m2": 0.62, "given_back_as_sides_relax_J_per_m2": {"film": 0.05, "ceramic": 0.03}, "contact_angle_degrees": 127, "metal_surface_energy_J_per_m2": 1.95, "ceramic_surface_energy_mean_of_both_faces_J_per_m2": 0.23, "first_layer_above_highest_ceramic_atom_angstrom": 2.22, "first_layer_to_nearest_ceramic_atom": {"Zr–Br": {"least_angstrom": 2.84, "mean_angstrom": 2.89, "film_atoms": 9, "film_atoms_near_the_least": 9, "near_means_within_angstrom": 0.35}, "Zr–La": {"least_angstrom": 4.1, "mean_angstrom": 4.15, "film_atoms": 9, "film_atoms_near_the_least": 9, "near_means_within_angstrom": 0.35}, "Zr–O": {"least_angstrom": 4.85, "mean_angstrom": 5.05, "film_atoms": 9, "film_atoms_near_the_least": 6, "near_means_within_angstrom": 0.35}}, "in_the_top_angstrom_of_a_cell_of_the_bare_face": "1 Br", "area_angstrom2": 85.8, "film_principal_strains": [0.0463, 0.0068], "angle_as_laid_between_film_shortest_in_plane_bond_and_face_shortest_repeat_degrees": 15.9, "k_mesh": [5, 2, 1], "electron_barrier_with_HSE06_edges_eV": 0.98, "ceramic_HSE06_gap_on_its_mesh_eV": 5.18, "barrier_range_over_the_middle_atoms_eV": 0.16, "barrier_definition": "The bulk's HSE06 conduction edge, lined up on the electrostatic potential at the slab's middle atoms, less the slab's r²SCAN+rVV10 Fermi level. The range is the span of those atoms' line-ups. That span is between single sites of a thin, relaxed slab, and isn't the mean's error. In 173 test designs the innermost atoms alone moved the mean by at most about 0.25 eV.", "bulk_HSE06_and_r2SCAN_edges_seconds_on_16_CPUs": 27, "crystals": ["LaOBr is indexed in P4/nmm, with a = 4.143 Å, c = 7.410 Å, as DFT relaxed it. It started from the Crystallography Open Database's entry 1530049, which PET-MAD relaxed first."], "structure_relaxed_by_PET_MAD": {"cell_angstrom": [[4.143, 4.143, 0.0], [-12.43, 8.287, 0.0], [0.0, 0.0, 33.938]], "elements": ["Br", "Br", "Br", "Br", "Br", "La", "La", "La", "La", "La", "O", "O", "O", "O", "O", "O", "O", "O", "O", "O", "La", "La", "La", "La", "La", "Br", "Br", "Br", "Br", "Br", "Br", "Br", "Br", "Br", "Br", "La", "La", "La", "La", "La", "O", "O", "O", "O", "O", "O", "O", "O", "O", "O", "La", "La", "La", "La", "La", "Br", "Br", "Br", "Br", "Br", "Zr", "Zr", "Zr", "Zr", "Zr", "Zr", "Zr", "Zr", "Zr", "Zr", "Zr", "Zr", "Zr", "Zr", "Zr", "Zr", "Zr", "Zr", "Zr", "Zr", "Zr", "Zr", "Zr", "Zr", "Zr", "Zr", "Zr", "Zr", "Zr", "Zr", "Zr", "Zr", "Zr", "Zr", "Zr", "Zr"], "positions_angstrom": [[-6.217, 8.285, 5.5], [-2.073, 4.141, 5.5], [-2.073, 8.285, 5.5], [-10.36, 8.285, 5.5], [2.07, 4.141, 5.5], [-8.289, 10.357, 7.087], [-4.145, 6.213, 7.087], [-8.289, 6.213, 7.087], [-0.002, 2.07, 7.087], [-0.002, 6.213, 7.087], [-8.289, 8.285, 8.278], [-4.146, 4.142, 8.278], [-4.146, 8.285, 8.278], [4.141, 4.142, 8.278], [-0.002, 4.142, 8.278], [-6.217, 10.357, 8.278], [-2.074, 6.214, 8.278], [-6.217, 6.214, 8.278], [2.07, 2.07, 8.278], [-2.074, 2.07, 8.278], [-6.217, 8.285, 9.472], [-2.074, 4.142, 9.472], [-2.074, 8.285, 9.472], [-10.36, 8.285, 9.472], [2.07, 4.142, 9.472], [-8.287, 10.359, 10.97], [-4.143, 6.215, 10.97], [-8.287, 6.215, 10.97], [0.0, 2.072, 10.97], [0.0, 6.215, 10.97], [-6.194, 8.27, 13.101], [-2.086, 4.161, 13.1], [-6.218, 4.138, 13.118], [-10.35, 8.271, 13.07], [2.059, 4.149, 13.069], [-8.283, 10.347, 14.46], [-4.144, 6.211, 14.546], [-8.274, 6.207, 14.514], [-0.008, 2.072, 14.459], [-0.006, 6.224, 14.512], [-8.279, 8.291, 15.748], [-4.14, 4.139, 15.804], [-4.138, 8.286, 15.826], [4.141, 4.13, 15.715], [0.001, 4.143, 15.759], [-6.209, 10.353, 15.759], [-2.067, 6.213, 15.824], [-6.213, 6.212, 15.805], [2.064, 2.063, 15.715], [-2.062, 2.072, 15.746], [-6.227, 8.302, 16.925], [-2.053, 4.127, 16.924], [-2.07, 8.284, 16.961], [-10.37, 8.29, 16.864], [2.078, 4.129, 16.863], [-8.39, 10.363, 18.497], [-4.233, 6.119, 18.593], [-8.286, 6.4, 18.555], [0.008, 1.962, 18.496], [0.184, 6.212, 18.555], [1.066, 11.424, 20.919], [0.106, 8.191, 20.724], [-5.435, 9.482, 20.905], [-2.17, 10.462, 20.722], [-7.719, 11.91, 20.817], [-4.498, 12.693, 20.745], [-10.097, 14.145, 20.746], [-6.734, 15.061, 20.814], [-9.163, 17.352, 20.906], [-1.763, 8.588, 23.292], [1.396, 9.448, 23.31], [-4.072, 10.841, 23.245], [-0.901, 11.746, 23.307], [-6.365, 13.151, 23.276], [-3.228, 14.084, 23.257], [-8.696, 15.407, 23.254], [-9.629, 12.271, 23.272], [-11.94, 14.566, 23.246], [1.02, 11.367, 25.869], [0.1, 8.145, 25.869], [-5.425, 9.526, 25.869], [-2.202, 10.446, 25.869], [-7.727, 11.828, 25.869], [-4.504, 12.748, 25.869], [-10.029, 14.13, 25.869], [-6.806, 15.05, 25.869], [-9.108, 17.352, 25.869], [-1.742, 8.605, 28.438], [1.481, 9.526, 28.438], [-4.044, 10.907, 28.438], [-0.821, 11.828, 28.438], [-6.346, 13.209, 28.438], [-3.123, 14.13, 28.438], [-8.648, 15.511, 28.438], [-9.568, 12.288, 28.438], [-11.87, 14.59, 28.438]]}, "structure_relaxed_by_DFT": {"cell_angstrom": [[4.143, 4.143, 0.0], [-12.43, 8.287, 0.0], [0.0, 0.0, 33.938]], "elements": ["Br", "Br", "Br", "Br", "Br", "La", "La", "La", "La", "La", "O", "O", "O", "O", "O", "O", "O", "O", "O", "O", "La", "La", "La", "La", "La", "Br", "Br", "Br", "Br", "Br", "Br", "Br", "Br", "Br", "Br", "La", "La", "La", "La", "La", "O", "O", "O", "O", "O", "O", "O", "O", "O", "O", "La", "La", "La", "La", "La", "Br", "Br", "Br", "Br", "Br", "Zr", "Zr", "Zr", "Zr", "Zr", "Zr", "Zr", "Zr", "Zr", "Zr", "Zr", "Zr", "Zr", "Zr", "Zr", "Zr", "Zr", "Zr", "Zr", "Zr", "Zr", "Zr", "Zr", "Zr", "Zr", "Zr", "Zr", "Zr", "Zr", "Zr", "Zr", "Zr", "Zr", "Zr", "Zr", "Zr"], "positions_angstrom": [[-6.217, 8.285, 5.5], [-2.073, 4.141, 5.5], [-2.073, 8.285, 5.5], [-10.36, 8.285, 5.5], [2.07, 4.141, 5.5], [-8.289, 10.357, 7.087], [-4.145, 6.213, 7.087], [-8.289, 6.213, 7.087], [-0.002, 2.07, 7.087], [-0.002, 6.213, 7.087], [-8.289, 8.285, 8.278], [-4.146, 4.142, 8.278], [-4.146, 8.285, 8.278], [4.141, 4.142, 8.278], [-0.002, 4.142, 8.278], [-6.217, 10.357, 8.278], [-2.074, 6.214, 8.278], [-6.217, 6.214, 8.278], [2.07, 2.07, 8.278], [-2.074, 2.07, 8.278], [-6.217, 8.285, 9.472], [-2.074, 4.142, 9.472], [-2.074, 8.285, 9.472], [-10.36, 8.285, 9.472], [2.07, 4.142, 9.472], [-8.287, 10.359, 10.97], [-4.143, 6.215, 10.97], [-8.287, 6.215, 10.97], [0.0, 2.072, 10.97], [0.0, 6.215, 10.97], [-6.205, 8.265, 13.08], [-2.092, 4.153, 13.079], [-6.223, 4.135, 13.099], [-10.359, 8.262, 13.054], [2.049, 4.141, 13.053], [-8.3, 10.332, 14.531], [-4.151, 6.206, 14.615], [-8.284, 6.192, 14.587], [-0.024, 2.056, 14.53], [-0.021, 6.216, 14.585], [-8.297, 8.282, 15.761], [-4.149, 4.132, 15.811], [-4.152, 8.275, 15.833], [4.122, 4.109, 15.726], [-0.021, 4.131, 15.77], [-6.226, 10.336, 15.773], [-2.081, 6.205, 15.832], [-6.225, 6.207, 15.812], [2.039, 2.048, 15.726], [-2.075, 2.06, 15.758], [-6.242, 8.289, 16.993], [-2.067, 4.114, 16.991], [-2.077, 8.279, 17.016], [-10.384, 8.266, 16.921], [2.052, 4.116, 16.92], [-8.458, 10.374, 18.469], [-4.215, 6.14, 18.543], [-8.284, 6.344, 18.493], [0.016, 1.904, 18.464], [0.133, 6.213, 18.491], [1.078, 11.429, 20.874], [0.106, 8.203, 20.656], [-5.437, 9.508, 20.9], [-2.148, 10.456, 20.657], [-7.708, 11.937, 20.755], [-4.46, 12.668, 20.666], [-10.112, 14.177, 20.667], [-6.697, 15.07, 20.75], [-9.13, 17.346, 20.9], [-1.757, 8.593, 23.191], [1.386, 9.441, 23.232], [-4.018, 10.871, 23.179], [-0.908, 11.736, 23.231], [-6.319, 13.11, 23.162], [-3.292, 14.102, 23.182], [-8.675, 15.345, 23.18], [-9.67, 12.317, 23.162], [-11.908, 14.62, 23.18], [1.04, 11.391, 25.781], [0.119, 8.168, 25.781], [-5.406, 9.549, 25.781], [-2.183, 10.47, 25.781], [-7.708, 11.851, 25.781], [-4.485, 12.772, 25.781], [-10.009, 14.153, 25.781], [-6.787, 15.074, 25.781], [-9.089, 17.376, 25.781], [-1.723, 8.628, 28.35], [1.5, 9.549, 28.35], [-4.024, 10.93, 28.35], [-0.802, 11.851, 28.35], [-6.326, 13.232, 28.35], [-3.104, 14.153, 28.35], [-8.628, 15.534, 28.35], [-9.549, 12.312, 28.35], [-11.851, 14.613, 28.35]]}, "notes_on_the_results": {"warnings": ["The ceramic itself would cleave for less than the work of adhesion, at 0.47 J/m²."]}, "run_times": ["search of a film's placings with PET-MAD (96 atoms): 44 s on 16 vCPUs (AMD EPYC).", "r²SCAN+rVV10 relaxation of a slab, 5 runs (36 to 96 atoms): 47 to 498 s each on 16 vCPUs (AMD EPYC, Intel Xeon).", "r²SCAN+rVV10 levels of a slab (96 atoms): 91 s on 16 vCPUs (AMD EPYC)."]}